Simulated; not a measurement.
{"formula": "Rh4IrCu", "space_group": "C2/m", "property": "magnetic ground state among collinear orders", "method": {"name": "r²SCAN", "program": "dft", "known_error": "On metals with no moment on V to Ni or in an f shell in our tests, it told rightly whether a magnet has a net moment or is an antiferromagnet in 4 of 7, gave moments to 7 of 18 that have no magnetic order, and made weak magnets' moments several times too large. Its competing phases and elements may have used any of our builds. Put on one zero, their energies agreed within 0.13 meV per atom in nine of ten, but about one magnetic run in fifty ended in another state."}, "notes": ["The moments are spins alone, and a site's is that within a sphere whose radius is about 0.4 of its atom's shortest bond.", "A label such as Rh1 counts that element's sites, in the structure's order.", "The values with spin–orbit coupling rest on a further run, with no atom moved and the spins started along c. All the others leave it out.", "The magnetic orders were compared without spin–orbit coupling, which is strong on Rh, and can change which is lowest."], "caution": "Some of these results are doubtful; see the notes after them.", "values": {"magnetic_order": "ferromagnetic", "kind_of_order_is_decided_in_this_method": true, "net_moment_μB_per_formula_unit": 1.54, "magnetisation_T": 0.22, "site_moments_μB": {"Rh1": 0.4, "Rh2": 0.27, "Ir": 0.14, "Cu": 0.09}, "spin_polarisation_at_fermi_level_percent": -7, "with_spin_orbit": {"sizes_of_spin_moments_μB": {"Rh": {"from": 0.25, "to": 0.35}}, "net_spin_moment_μB_per_formula_unit": 1.37}, "without_it_on_the_same_k_points": {"sizes_of_spin_moments_μB": {"Rh": {"from": 0.27, "to": 0.39}}, "net_spin_moment_μB_per_formula_unit": 1.52}, "list_of_orders": [{"order": "parallel spins", "energy_meV_per_magnetic_atom": 0}, {"order": "no moments", "energy_meV_per_magnetic_atom": 3.6}]}, "structure": {"cell": {"a": 8.472, "b": 3.783, "c": 5.342, "beta": 108.36}, "sites": [["Rh", "4i", 0.3322, 0, 0.1654], ["Rh", "4i", 0.3346, 0, 0.6649], ["Ir", "2a", 0, 0, 0], ["Cu", "2c", 0, 0, 0.5]], "relaxed_in": "r²SCAN", "starting_structure": "a calculated one from the Alexandria database"}, "ground_state": {"method": "r²SCAN", "program": "dft", "energy_above_hull_meV_per_atom": 70}, "notes_on_the_results": {"notes": ["By their coarse meshes of k-points, the list's energies can be several meV off.", "The polarisation is averaged over about 0.1 eV, and is negative since it favours the minority spin.", "DFT often gives a metal weak moments that the real one lacks, so this one's may not be real.", "This is the lowest state found from 27 collinear starts. The list's distances and energies, per Rh, are from rougher runs with fewer k-points, on the structure relaxed from parallel spins. With the two compared states relaxed and with the full k-points, the best other state lies 5.0 meV per Rh higher."]}}